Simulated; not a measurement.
{"material": "amorphous Si₇₈B₁₂Al₁₀ oxynitride with 16% N", "family": "silicate glasses and oxynitrides", "design": {"base": "Si", "second": "B", "second_percent": 12, "third": "Al", "third_percent": 10, "fourth": null, "fourth_percent": 0, "nitrogen": 16}, "nominal_atomic_percent": {"Al": 3.64, "B": 4.36, "N": 10.18, "O": 53.45, "Si": 28.36}, "method": "One cell of this glass, which learned potentials quenched from the melt and DFT then relaxed. One cell's values scatter about the glass's. Springs kept the hot anions from pairing. So fast a quench leaves more disorder than a real glass has, and the composition may really crystallise or unmix. VASP then calculated the cells in r²SCAN+rVV10 at one k-point, without spin. A cell counts as relaxed if no force is over 0.15 eV/Å. A learned potential proposes how the ions follow a strain or a field, and directions in which it slides are pinned. That can leave one cell's modulus a fifth too high. The moduli are Voigt's averages, an upper bound. Neighbours are counted within 1.32 times the cation's usual distance to its three nearest anions, and their means are over the cations. The mean bond length averages each kind of bond's median. The formation energy is from the elements' crystals and molecules, whose runs had their own cutoff and k-meshes, with no correction. The electrons' responses are plain r²SCAN's. The spectrum is of independent electrons on a finer mesh, with the empty bands raised by HSE06's shift. Tauc's line is fitted where α is 30,000 to 200,000 per cm, and no gap is given where it ends well below the cells' lowest transitions. The index is at 633 nm, from ε∞ in a finite field, with that spectrum's dispersion.", "check_against_measurements": {"summary": "Against measurements on dense films and bulk glasses of oxides and oxynitrides, this method's mean error, and its root-mean-square error in a change, were: density 1% low and 5% (45 cases); Young's modulus 18% low and 21% (29 cases); index 1% high and 3% (34 cases); dielectric constant κ 3% low and 37% (76 cases); Tauc gap 13% low and 23% (31 cases, and 1 with no value). Over amorphous materials of all sorts, they were 1% high and 2% for 50 bond lengths, and 1% high and 13% for 53 coordination numbers. No formation energy or thermal conductivity was compared.", "properties": {"density": {"bar": "met", "least_change_taken_as_resolved": "12%"}, "Young's modulus": {"bar": "missed, with an error in a change of 21% (23% among films), against a bar of 11% and 64% for predicting no change", "least_change_taken_as_resolved": "26%"}, "refractive index": {"bar": "missed, with an error in a change of 4.1% among films, against a bar of 3.5% and 19% for predicting no change", "least_change_taken_as_resolved": "7%"}, "dielectric constant κ": {"bar": "missed, with an error in a change of 37% (45% among films), against a bar of 15% and 90% for predicting no change", "least_change_taken_as_resolved": "57%"}, "Tauc gap": {"bar": "missed, with an error in a change of 23%, against a bar of 9% and 39% for predicting no change", "least_change_taken_as_resolved": "26%"}, "mean bond length": {"bar": "missed, with an error in a change of 2.7% among films, against a bar of 2% and 22% for predicting no change", "least_change_taken_as_resolved": "4%"}, "mean coordination number": {"bar": "missed, with an error in a change of 13% (15% among films), against a bar of 10% and 69% for predicting no change", "least_change_taken_as_resolved": "17%"}}}, "caution": "Some of these results are doubtful; see the notes after them.", "atoms_in_the_cell": {"Al": 3, "B": 5, "N": 10, "O": 53, "Si": 28}, "density_g_per_cm3": 2.462, "youngs_modulus_gpa": 83.822, "mean_coordination": 3.806, "mean_bond_length_angstrom": 1.623, "formation_energy_ev_per_atom": -2.549, "bulk_modulus_gpa": 54.252, "shear_modulus_gpa": 33.731, "failures": [], "structure_from_the_learned_potential": {"cubic_cell_side_angstrom": 10.9, "positions_angstrom": {"Al": [[6.734, 10.399, 5.606], [5.312, 4.843, 5.703], [7.36, 5.247, 10.01]], "B": [[4.179, 6.086, 7.808], [10.009, 1.814, 1.719], [0.779, 4.892, 5.352], [8.428, 3.562, 0.376], [2.958, 10.074, 6.052]], "N": [[9.019, 2.809, 1.395], [2.783, 0.807, 2.283], [0.365, 6.971, 9.268], [6.872, 6.726, 0.028], [7.057, 3.832, 0.28], [3.151, 6.083, 8.861], [8.938, 3.315, 7.42], [2.332, 8.868, 9.633], [4.686, 4.711, 10.662], [1.76, 5.208, 0.152]], "O": [[1.984, 1.845, 4.792], [4.255, 7.577, 0.151], [10.426, 5.448, 5.234], [5.266, 10.893, 2.552], [4.73, 2.101, 0.942], [0.847, 10.81, 3.383], [0.384, 1.674, 1.333], [5.073, 9.188, 9.151], [7.697, 10.507, 9.384], [10.589, 1.514, 6.209], [6.489, 9.304, 6.884], [7.892, 5.25, 5.703], [2.792, 3.221, 9.521], [5.562, 0.756, 5.306], [6.972, 1.991, 3.285], [5.195, 6.14, 2.086], [8.751, 8.184, 8.697], [6.056, 1.978, 9.669], [0.964, 3.815, 6.143], [9.177, 3.185, 4.722], [9.341, 0.839, 2.474], [7.15, 9.798, 4.049], [7.258, 0.864, 0.794], [10.007, 6.059, 0.668], [1.608, 10.015, 6.43], [4.814, 6.0, 4.602], [3.912, 9.657, 6.885], [8.769, 8.884, 0.228], [1.207, 8.081, 4.74], [1.97, 7.552, 7.175], [10.461, 8.262, 6.857], [2.03, 1.825, 7.427], [2.897, 7.03, 2.985], [6.519, 8.927, 1.54], [3.231, 10.455, 4.779], [8.766, 1.754, 9.647], [0.226, 2.805, 9.068], [8.995, 5.185, 3.094], [6.042, 3.367, 5.304], [9.496, 5.897, 7.699], [8.521, 7.461, 2.242], [7.097, 5.154, 8.3], [7.885, 1.269, 5.747], [4.989, 8.404, 3.56], [4.5, 4.928, 7.196], [0.25, 6.748, 2.805], [10.506, 9.981, 9.453], [1.007, 10.046, 0.767], [1.724, 0.696, 9.716], [4.847, 7.237, 7.419], [4.043, 10.364, 0.305], [9.117, 4.211, 10.087], [1.778, 5.47, 4.658]], "Si": [[1.04, 8.506, 6.267], [6.51, 1.935, 4.845], [9.544, 2.989, 8.999], [1.195, 0.333, 1.832], [10.0, 7.352, 8.123], [7.935, 1.604, 2.073], [2.293, 0.521, 3.904], [9.079, 4.793, 4.633], [8.941, 9.477, 9.655], [1.531, 6.834, 3.776], [3.958, 9.008, 10.313], [4.252, 0.614, 1.462], [7.65, 7.956, 0.952], [4.484, 6.888, 3.326], [7.348, 1.051, 10.064], [9.698, 6.386, 2.243], [5.539, 3.135, 10.859], [8.291, 4.92, 7.278], [6.005, 9.509, 2.956], [3.038, 4.79, 10.034], [1.147, 10.101, 10.043], [0.424, 5.973, 10.644], [1.721, 2.144, 8.987], [9.173, 2.265, 6.065], [5.242, 6.3, 0.482], [2.014, 7.367, 8.793], [1.182, 2.215, 6.126], [5.122, 8.83, 7.575]]}}, "structure_relaxed_by_dft": {"cubic_cell_side_angstrom": 10.88, "positions_angstrom": {"Al": [[6.757, 10.38, 5.598], [5.309, 4.83, 5.707], [7.377, 5.246, 9.989]], "B": [[4.164, 6.061, 7.801], [9.99, 1.814, 1.722], [0.776, 4.886, 5.341], [8.408, 3.563, 0.395], [2.969, 10.05, 6.045]], "N": [[8.995, 2.81, 1.413], [2.769, 0.791, 2.271], [0.363, 6.957, 9.248], [6.869, 6.722, 0.024], [7.047, 3.844, 0.289], [3.133, 6.062, 8.847], [8.907, 3.303, 7.402], [2.332, 8.856, 9.61], [4.669, 4.713, 10.657], [1.735, 5.182, 0.165]], "O": [[1.978, 1.838, 4.775], [4.248, 7.576, 0.158], [10.399, 5.44, 5.223], [5.251, 10.88, 2.552], [4.718, 2.106, 0.938], [0.835, 10.775, 3.382], [0.383, 1.665, 1.323], [5.079, 9.171, 9.135], [7.679, 10.492, 9.355], [10.576, 1.503, 6.201], [6.505, 9.27, 6.867], [7.86, 5.244, 5.687], [2.796, 3.209, 9.522], [5.549, 0.731, 5.311], [6.946, 1.986, 3.286], [5.207, 6.14, 2.086], [8.725, 8.156, 8.683], [6.046, 1.991, 9.653], [0.962, 3.812, 6.137], [9.155, 3.176, 4.708], [9.322, 0.826, 2.481], [7.16, 9.799, 4.027], [7.241, 0.867, 0.792], [9.964, 6.061, 0.663], [1.613, 10.003, 6.425], [4.805, 5.979, 4.603], [3.92, 9.629, 6.876], [8.758, 8.884, 0.228], [1.203, 8.076, 4.723], [1.968, 7.535, 7.152], [10.441, 8.25, 6.842], [2.047, 1.826, 7.414], [2.904, 7.036, 2.972], [6.494, 8.924, 1.524], [3.23, 10.427, 4.764], [8.76, 1.748, 9.642], [0.228, 2.797, 9.041], [8.974, 5.183, 3.081], [6.039, 3.353, 5.315], [9.482, 5.874, 7.681], [8.5, 7.477, 2.252], [7.075, 5.152, 8.288], [7.875, 1.244, 5.736], [5.005, 8.388, 3.574], [4.485, 4.898, 7.193], [0.253, 6.748, 2.781], [10.488, 9.96, 9.416], [0.986, 10.011, 0.764], [1.723, 0.696, 9.71], [4.845, 7.211, 7.412], [4.036, 10.363, 0.291], [9.096, 4.21, 10.064], [1.772, 5.467, 4.638]], "Si": [[1.038, 8.497, 6.25], [6.487, 1.919, 4.846], [9.527, 2.985, 8.978], [1.179, 0.318, 1.829], [9.979, 7.331, 8.102], [7.92, 1.592, 2.083], [2.285, 0.509, 3.893], [9.052, 4.787, 4.62], [8.921, 9.46, 9.626], [1.533, 6.833, 3.757], [3.954, 9.001, 10.289], [4.241, 0.619, 1.458], [7.632, 7.955, 0.948], [4.489, 6.878, 3.329], [7.333, 1.052, 10.045], [9.671, 6.395, 2.242], [5.531, 3.148, 10.844], [8.264, 4.911, 7.262], [6.002, 9.501, 2.951], [3.022, 4.78, 10.033], [1.145, 10.078, 10.019], [0.408, 5.96, 10.628], [1.726, 2.137, 8.973], [9.157, 2.253, 6.051], [5.239, 6.298, 0.479], [2.012, 7.353, 8.771], [1.188, 2.212, 6.117], [5.135, 8.802, 7.559]]}}, "notes_on_the_results": {"known_limit": "Over the 6 cells of amorphous Si₇₈B₁₂Al₁₀ oxynitride with 16% N, 4 of the 26 B atoms have only two neighbours. The learned potential's fast quench often leaves such atoms, so boron's coordination here, and the properties that depend on it, needn't be a real glass's."}, "run_times": ["melt and quench on the learned potential PET-MAD-S 1.6 (with VASP's single points, to correct its pressure), 6 runs (99 atoms): 3,047 to 6,303 s each on 4 vCPUs (AMD EPYC, Intel Xeon).", "r²SCAN+rVV10 relaxation in VASP, 6 runs (99 atoms): 192 to 398 s each on 16 vCPUs (AMD EPYC, Intel Xeon).", "r²SCAN response to a field in VASP, 4 runs (99 atoms): 601 to 1,418 s each on 16 vCPUs (AMD EPYC, Intel Xeon).", "r²SCAN response to a field in VASP (again, by damped steps, as the Born charges had missed their sum rule), 3 runs (99 atoms): 1,471 to 1,995 s each on 16 vCPUs (AMD EPYC, Intel Xeon).", "r²SCAN+rVV10 force constants in VASP, 4 runs (99 atoms): 448 to 812 s each on 16 vCPUs (AMD EPYC, Intel Xeon).", "r²SCAN+rVV10 elastic constants in VASP, 6 runs (99 atoms): 485 to 798 s each on 16 vCPUs (AMD EPYC, Intel Xeon).", "HSE06 levels in VASP, 4 runs (99 atoms): 105 to 189 s each on 16 vCPUs (AMD EPYC, Intel Xeon).", "r²SCAN optical spectrum in VASP, 4 runs (99 atoms): 301 to 621 s each on 16 vCPUs (AMD EPYC)."]}